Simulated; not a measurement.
{"formula": "MgHgCd2Se4", "space_group": "I-42m", "property": "point defect", "of": {"defect": "La on Hg's site"}, "method": {"name": "DD-RSH-CAM supercell at one k-point, with the atoms held where r²SCAN+rVV10 left them after a search in PBEsol, and corrected for its size", "program": "VASP 6.6.1, with our DFT code for the band gap and the permittivities, and pydefect 0.10.1 for the correction", "known_error": "Seventeen donors' levels were 0.19 eV from measured ones on average, but the six deeper than 0.1 eV were 0.4 off and the worst 1.7."}, "notes": ["Charges from +1 to −1 were calculated, in a supercell of 48 atoms whose images lie 11.3 Å apart. There, at one k-point, VASP relaxed six defect structures with PBEsol, and then, with r²SCAN+rVV10, the best at each charge that the defect held. A relaxation stops, often at its first step in the second functional, once it is predicted to gain under 4 meV more in the first or 8 meV in the second, and that gain is counted. One that runs out of steps may have up to 50 meV left. The size correction (after Kumagai and Oba) uses a static permittivity of 10.7 to 11.7 by axis.", "Where La has a partly filled d or f shell, its levels are less sure, since its structures and spins are r²SCAN's, and a hybrid too can misplace such a shell.", "A DX centre isn't ruled out, since the search has missed that deep state of charge −1 in other such donors. Only the nearest neighbours are listed, so longer bonds may be left out.", "A shallow level's depth isn't the hybrid's own, since the model takes its mass and permittivity from the study in r²SCAN.", "The remaining notes are on the crystal's structure and ground state.", "Without spin–orbit coupling, a narrow gap in r²SCAN+rVV10 of a compound of Sb, Te, Hg or Tl can be too wide as well as too narrow.", "With spin–orbit coupling a gap in r²SCAN+rVV10 is usually too narrow, so it needn't be nearer the real one than the gap without."], "caution": "Some of these results are doubtful; see the notes after them.", "values": {"host_band_gap_eV": 2.11, "stable_charges": [1, 0], "transition_levels": [{"charges": "+1/0", "above_valence_band_eV": 2.1, "below_conduction_band_eV": 0.01, "kind": "shallow donor"}]}, "structure": {"cell": {"a": 6.058, "c": 12.169}, "sites": [["Mg", "2a", 0, 0, 0], ["Hg", "2b", 0, 0, 0.5], ["Cd", "4d", 0, 0.5, 0.25], ["Se", "8i", 0.2423, 0.2423, 0.1232]], "relaxed_in": "r²SCAN+rVV10", "starting_structure": "a calculated one from the Alexandria database"}, "ground_state": {"method": "r²SCAN+rVV10", "program": "our DFT code", "energy_above_hull_meV_per_atom": 18, "magnetic_order": "none"}, "notes_on_the_results": {"notes": ["VASP then ran DD-RSH-CAM on two of the defect's structures and on the perfect cell, with the atoms held. Those are the states that were stable in r²SCAN or might become so, and the hybrid hasn't tested any other charge. The valence-band top is the perfect cell's highest level, moved by r²SCAN's step from its k-point to the true top, and the gap of 2.1 eV is DD-RSH-CAM's by our DFT code. These values leave out spin–orbit coupling, which narrows the ground state's gap by 0.10 eV. DD-RSH-CAM's share of exact exchange falls from 100% at short range to 15% at long range, which is the inverse of the crystal's electronic permittivity, and is half way between at 0.4 Å.", "As the Fermi level rises through the gap, the defect's charge goes from +1 to 0. (+1/0) is shallow: no deeper state of its electron was found, and a hydrogen-like model with a calculated band mass of 0.13 free-electron masses binds it by roughly 0.014 eV. No negative state was found to be stable in the gap.", "Counting from the valence-band top, the study from r²SCAN+rVV10's energies, in HSE06's gap of 1.6 eV, has (+1/0) shallow, about 0.014 eV from its own band's edge by a hydrogen-like model.", "At a charge of +1, it has 4 Se at 2.86 Å, where Hg had 4 Se at 2.67 Å.", "In DD-RSH-CAM some of the charge is in a band at a charge of 0, so that state is left out.", "These further numbers aren't settled. A state at a charge of 0 isn't counted, since some of the charge is in a band. If it is counted, then by DD-RSH-CAM's own states, at +1 and 0, (+1/0) lies 0.77 eV inside the conduction band. The energy of so spread an electron depends on the cell. At its one k-point, the perfect crystal's lowest empty level lies 1.16 eV above the conduction-band bottom, and the electron gains up to 0.25 eV by exchange with itself."]}, "run_times": {"this_property": ["Our DFT code, r²SCAN DFPT permittivity and Born charges with their ground state (8 atoms, 5×5×5 k-mesh, 10×10×10 k-mesh for the field's response in a reduced basis): 3.2 min on 16 vCPUs (AMD EPYC).", "Our DFT code, RPA@r²SCAN dielectric matrix at one q-point with its ground state (8 atoms, 4 k-points, 931 empty bands, 150 eV screening cutoff): 14 s on 16 vCPUs (AMD EPYC).", "Our DFT code, DD-RSH-CAM single point (8 atoms, 75 k-points): 47 s on 16 vCPUs (Intel Xeon).", "Our DFT code, r²SCAN single point, 2 runs (8 atoms): 10 s (75 k-points) and 16 s (200 k-points) on 4 vCPUs (Intel Xeon).", "Our DFT code, r²SCAN single point with band energies, 3 runs (8 atoms, 75 k-points): from 11 s (bands at 3 k-points) to 28 s (bands at 49 k-points) on 4 vCPUs (Intel Xeon), summing to 54 s.", "Our DFT code, HSE06 single point (8 atoms, 75 k-points): 32 s on 16 vCPUs (Intel Xeon).", "Our DFT code, r²SCAN DFPT Γ-point phonons, permittivity and Born charges with their ground state (8 atoms, 5×5×5 k-mesh, 10×10×10 k-mesh for the field's response in a reduced basis): 21 min on 16 vCPUs (Intel Xeon).", "pydefect, finite-size charge corrections, 7 runs: 2 to 3 s each on 4 vCPUs (AMD EPYC), summing to 15 s.", "Its runs, timed or not, include those on the perfect crystal, and the semilocal search for the defect's structures."]}}